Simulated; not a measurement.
{"fragment": "CH3CH(CH3)OH", "formula": "C3H8O", "face": "TiN(100)", "about": "Part of a network of reactions for the thermal atomic layer deposition of TiN on itself. The slab was cut from the crystal at rev-vdW-DF2's lattice (a = 4.230 Å), and is 6.4 Å thick, with its lowest 50% of atoms held and N and Ti outermost. In rev-vdW-DF2 it had the lowest surface energy of 6 endings with the film's own formula, of 6 low-index faces that aren't polar, each in its smallest cell. In rev-vdW-DF2's tests of this slab with Cl, CO and an adatom, a finer k-mesh than the energies' moved an energy of adsorption by up to 0.03 eV (1.4%), a wider cell (where the site was the same) by 0.010 eV (0.5%), and more held layers by 0.12 eV (6.2%), where the percentages are of those energies' mean size. Its low work function can bring the program's warning of density in the vacuum, but 7.5 Å more vacuum moved the energies of NH₃, NH₂ and Br by under 0.001 eV (0.1% of their binding). Vibrations are taken on a rigid slab, so by the reduced mass the stretch of a bond to one of its N, other than H's, can be a quarter or more too low.", "method": "Plane-wave PAW DFT. rev-vdW-DF2 made the structures and vibrations, from starts that learned potentials proposed, and r²SCAN+rVV10, optB88-vdW and RPBE are single points on those structures. optB88-vdW is close kin to rev-vdW-DF2, so their agreement shows little, and RPBE has no dispersion, so it binds large fragments too weakly. A star marks what is adsorbed. Each fragment is alone in its cell on a clean face, where a film that grows is crowded and rough. Energies are electronic, with no zero-point energy unless they say so. The slab is Ti48N48, with its lowest 48 atoms held, in a cell of 1.07 nm² by 25 Å, with a dipole correction. Its k-mesh is 2×2 shifted for structures and 3×3 for energies, which are extrapolated from a Gaussian smearing of 0.2 eV. Each energy had a search for lower electronic states. rev-vdW-DF2's also tested for a magnet, and the other methods have spin only where it found one. Free molecules and solids were relaxed in rev-vdW-DF2 too, in cells and meshes of their own, and each method has one cutoff for them and the slab. Atoms count as bonded within 1.22 times the sum of their covalent radii plus 0.1 Å, and hollows of different stacking aren't told apart. Wavenumbers are with the slab held still, so by the reduced mass the stretch of a bond to one of its atoms is too low, by up to about half where that atom is much the lighter.", "search": "The learned potential PET-MAD relaxed 112 starts, which were made by docking it at random sites. It then tried 64 changes to the lowest. Another learned potential relaxed 144 more starts. DFT relaxed 5 of the proposed structures.", "known_errors": ["Against 9 binding energies of H, O and small molecules on Ru, Rh and Ir, derived from measurements, the mean absolute error was 0.33 eV (29% of the mean size) in rev-vdW-DF2, 0.49 (43%) in r²SCAN+rVV10, 0.33 (29%) in optB88-vdW and 0.29 (25%) in RPBE. In rev-vdW-DF2, all of them were too strong. RPBE's error is mostly that of NH₃ and two alkanes, which it binds too weakly or not at all. In rev-vdW-DF2, 7 differences between them of over 0.2 eV (0.61 on average) were 25% off, and 100% had the right sign. So rev-vdW-DF2 missed our pass mark (0.2 eV and 25%, with differences under 50% off and 85% right in sign). Trends between faces are barely tested. No measured case had a halogen, a precursor or a large ligand, or was on Mo or a compound.", "A random 75 early fragments were searched again, about three times as hard and from another seed. In rev-vdW-DF2 that found a state over 0.1 eV lower (3% of a mean formation energy) in 6 of them, by at most 0.8 eV. The larger ones among them had had about 50 to 65 starts on PET-MAD, where later ones have 112."], "adsorption_energy_eV": {"reaction": "CH3CH(CH3)OH(g) → CH3CH(CH3)OH*", "rev-vdW-DF2": -0.82, "r²SCAN+rVV10": -0.94, "optB88-vdW": -0.92, "RPBE": -0.09, "range": "0.85 eV, 123% of their mean size (0.12 eV without RPBE)", "signs": "agree"}, "formation_energy_eV": {"reaction": "3 CH4(g) + H2O(g) → CH3CH(CH3)OH* + 3 H2(g)", "rev-vdW-DF2": 1.31, "r²SCAN+rVV10": 1.43, "optB88-vdW": 1.2, "RPBE": 2.5, "range": "1.30 eV, 81% of their mean size (0.23 eV without RPBE)", "signs": "agree"}, "desorption": {"about": "Whole, by detailed balance with an ideal gas, assuming that every collision sticks with no barrier, on 15 sites a nm². It may react sooner. The adsorbate's atoms vibrate harmonically on a rigid slab, with imaginary modes and those under 50 cm⁻¹ raised to that, which understates the entropy of what is loosely bound.", "°C": [200, 300, 400], "rev-vdW-DF2_zero_point_change_on_adsorbing_eV": 0.04, "free_energy_of_adsorption_at_10_Pa_eV": {"rev-vdW-DF2": [0.44, 0.69, 0.94], "r²SCAN+rVV10": [0.32, 0.57, 0.81], "optB88-vdW": [0.34, 0.59, 0.84]}, "log10_rate_constant_per_s": {"rev-vdW-DF2": [8.7, 10.0, 11.0], "r²SCAN+rVV10": [7.4, 9.0, 10.0], "optB88-vdW": [7.7, 9.2, 10.2], "range": [1.3, 1.0, 1.0]}, "unbound_at_this_structure_or_too_weakly_bound_for_a_rate_in": ["RPBE"]}, "in_rev-vdW-DF2": {"bonded": "O to 1 Ti", "bonds_to_the_slab_Å": {"O11–Ti(s)": [2.29]}, "own_bonds_Å": {"C1–C5": 1.52, "C5–C7": 1.52, "C5–O11": 1.46}, "bader_charge_e": -0.04, "bader_charges_e": {"C1": 0.02, "C5": 0.45, "C7": 0.02, "O11": -1.1}, "work_function_eV": {"clean": 3.17, "with_it": 2.71}, "d_band_centre_of_the_bonded_atoms_when_clean_eV": 0.79, "largest_move_of_a_slab_atom_Å": 0.08, "wavenumbers_cm-1": "30 48 50 115 126 175 227 270 365 425 488 552 798 909 919 926 1065 1104 1156 1231 1309 1345 1366 1370 1431 1434 1444 1458 2892 2933 2942 2998 3011 3016 3020 3487", "structure_Å": "C1 0.00 0.00 4.26; H2 0.25 0.81 4.97; H3 -1.02 0.18 3.90; H4 0.01 -0.96 4.81; C5 1.00 -0.03 3.12; H6 0.95 0.93 2.56; C7 2.42 -0.30 3.56; H8 2.48 -1.25 4.12; H9 2.78 0.51 4.21; H10 3.09 -0.36 2.69; O11 0.64 -1.09 2.18; H12 -0.34 -1.12 2.08; Ti(s) 0.94 -1.01 -0.08"}, "run_times": ["a search for a fragment's poses with the learned potential PET-MAD (108 atoms): 793 s on 16 vCPUs (Intel Xeon).", "relaxations with a learned potential, and not DFT (108 atoms): 24 s on one shared H100.", "rev-vdW-DF2 relaxation of a slab, 6 runs (96 to 108 atoms): 72 to 705 s each on 16 vCPUs (AMD EPYC, Intel Xeon).", "rev-vdW-DF2 single point on a slab, with a search for lower electronic states, 3 runs (96 to 108 atoms): 53 to 1,058 s each on 16 vCPUs (AMD EPYC, Intel Xeon).", "r²SCAN+rVV10 single point on a slab, with a search for lower electronic states, 2 runs (96 to 108 atoms): 141 to 206 s each on 16 vCPUs (AMD EPYC).", "optB88-vdW single point on a slab, with a search for lower electronic states, 2 runs (96 to 108 atoms): 53 to 203 s each on 16 vCPUs (AMD EPYC, Intel Xeon).", "RPBE single point on a slab, with a search for lower electronic states, 2 runs (96 to 108 atoms): 46 to 125 s each on 16 vCPUs (AMD EPYC, Intel Xeon).", "rev-vdW-DF2 force constants of an adsorbate by finite differences in the DFT code, 2 runs (108 atoms): 1,575 to 1,732 s each on 16 vCPUs (Intel Xeon)."]}